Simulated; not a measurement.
{"formula": "Er3Pt", "space_group": "Pnma", "property": "relaxed structure and formation energy", "method": {"name": "r²SCAN", "program": "our DFT code", "known_error": "On compounds of trivalent lanthanides with 4f in the core in our tests, it missed measured volumes by 1.5% and five formation enthalpies by 0.1 eV per atom on average. Its competing phases and elements may have used one too. Put on one zero, their energies agreed within 0.13 meV per atom in nine of ten, but about one magnetic run in fifty ended in another state."}, "notes": ["A learned potential took the relaxation's first steps, and DFT finished it. No distortion of lower symmetry was looked for, except any that an order of spins or orbitals brings, so the crystal may be unstable against one.", "The values with spin–orbit coupling rest on a further run, with no atom moved and the spins started along c. All the others leave it out. The coupling's change in the states at the Fermi level is from a coarse mesh of k-points, which in our tests left it up to 0.06 per eV per atom off.", "The hull is built from a list of measured and predicted phases of these elements, in the same method. Most of those were relaxed by a learned potential and then loosely by DFT, which in a few left the potential's cell as it was.", "The states at the Fermi level are averaged over about 0.1 eV.", "A label such as Er1 counts that element's sites, in the structure's order.", "Our list of phases has no other structure of this formula, so none was compared.", "Er is calculated as trivalent, with its 4f electrons held in the core, so their moment and levels are left out. Its PAW file is pslibrary's, regenerated with an added f projector that was set by agreement with VASP.", "Its values with spin–orbit coupling are our DFT code's without it, plus the changes that VASP finds in r²SCAN, since our DFT code can't add it with our PAW files that hold 4f electrons in the core."], "caution": "Some of these results are doubtful; see the notes after them.", "structure": {"cell": {"a": 6.964, "b": 9.492, "c": 6.385}, "sites": [["Er", "4c", 0.0266, 0.25, 0.1316], ["Er", "8d", 0.176, 0.0618, 0.6808], ["Pt", "4c", 0.3856, 0.25, 0.95]], "relaxed_in": "r²SCAN", "before_relaxation": {"source": "a calculated one from the Materials Project", "space_group": "Pnma", "cell": {"a": 6.963, "b": 9.504, "c": 6.393}, "sites": [["Er", "4c", 0.0271, 0.25, 0.1318], ["Er", "8d", 0.1764, 0.062, 0.6814], ["Pt", "4c", 0.3864, 0.25, 0.9508]]}}, "values": {"formation_energy_eV_per_atom": -0.798, "energy_above_hull_meV_per_atom": 6, "band_gap_eV": 0.0, "states_at_fermi_level_per_eV_per_atom": 0.92, "unenhanced_sommerfeld_coefficient_mJ_per_K2_per_mol_of_atoms": 2.17, "density_g_per_cm3": 10.97, "volume_Å3_per_atom": 26.38, "magnetic_order_without_4f_moments": "ferromagnetic", "kind_of_order_is_decided_in_this_method": false, "net_moment_without_4f_moments_μB_per_formula_unit": 0.42, "formation_energy_with_spin_orbit_eV_per_atom": -0.791, "band_gap_with_spin_orbit_eV": 0.0, "states_at_fermi_level_with_spin_orbit_per_eV_per_atom": 0.95, "dimensions_of_bonding": 3, "is_polar": false, "nearest_neighbours_Å": {"Er–Pt": 2.76}, "neighbours": {"Er1": "2 Pt at 2.76 and 2.85 Å (135° apart) and 8 Er at 3.49 to 3.63 Å", "Er2": "3 Pt (1 at 2.82, 1 at 2.88 and 1 at 3.33 Å, the nearest two 98° apart) and 10 Er at 3.49 to 3.63 Å", "Pt": "8 Er (6 at 2.76 to 2.88 and 2 at 3.33 Å)"}, "lowest_mixture_of_other_formulas": [{"formula": "Er2Pt", "space_group": "Pnma", "share_of_atoms": 0.75, "formation_energy_eV_per_atom": -1.073, "structure_is_from": "the Materials Project"}, {"formula": "Er", "share_of_atoms": 0.25}], "energy_above_that_mixture_meV_per_atom": 6}, "notes_on_the_results": {"notes": ["Its only moments lie outside the 4f shells of Er. The real crystal's order would be set by the 4f moments, which are left out.", "The formation energy is relative to hcp Er (with weak ferromagnetic 5d moments in r²SCAN; another order or stacking of that metal may lie slightly lower) and fcc Pt.", "The relaxed crystal is itself among the listed phases, one from the Materials Project, and the Materials Project or the COD lists a sample in its space group.", "Formation energies here have false steps from one lanthanide to the next. The energy above the hull mostly cancels these steps. These calculations overstate the lanthanides' contraction. In our r²SCAN tests against measured cells, insulators' volumes were typically 2% too large with Pr or Nd and 1 to 2% too small with Dy to Tm, against 0.5% too large with Y, La or Lu.", "The magnetic order is undecided, since the lowest states are too close to rank with confidence. DFT often gives a metal weak moments, outside its 4f shells, that the real one lacks, so this one's may not be real.", "Its lanthanide's own metal may have a lower magnetic order or stacking than we have counted, which could raise the energy above the hull slightly."]}, "run_times": {"relaxation_and_ground_state": ["The learned potential PET-OMat, first guess at the structure, which DFT may not use (16 atoms): 7 s on 4 vCPUs (Intel Xeon).", "Our DFT code, r²SCAN single point, 2 runs (16 atoms): 19 s (90 k-points, light settings) and 2.5 min (24 k-points, spin-polarised) on 4 vCPUs (AMD EPYC).", "Our DFT code, r²SCAN single point, 11 runs (16 atoms): from 19 s (90 k-points, spin-polarised, light settings) to 81 s (240 k-points, spin-polarised) on 16 vCPUs (AMD EPYC), summing to 8.4 min.", "Our DFT code, r²SCAN relaxation, 2 runs (16 atoms, 96 k-points): 21 s (5 steps) and 53 s (spin-polarised, 6 steps) on 16 vCPUs (AMD EPYC).", "Our DFT code, r²SCAN single point with band energies (16 atoms, 240 k-points, bands at 126 k-points, spin-polarised): 73 s on 16 vCPUs (AMD EPYC)."]}}